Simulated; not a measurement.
{"subject": "A step of wet etching: the Si–O bond of Si(C(CH₃)₃)(OH)₂–OSiH₃, attacked in water by H₃O⁺ (hydrolysis), with 3 further water molecules", "context": "The cluster is a free molecule that stands for one site of a low-k film or a silane's monolayer, with no lattice to hold it. The etchant is met in acid baths. Clusters and etchants are crossed systematically, so this needn't be a workable etch, and one step's rate isn't a film's etch rate.", "cluster_smiles": "CC(C)(C)[Si:1](O)(O)[O:2][SiH3]", "etchant_smiles": "[OH3+:3]", "numbered_atoms": "1 is the centre, 2 leaves it, and 3 or an atom like it attacks. Protons on N, O, S and halogens are free to move, so the names are of the starting forms.", "total_charge": 1, "method": {"search": "A learned potential (OrbMol-v2), with a correction for the solvent that we fitted to DFT, searched at random for the complexes, intermediates and saddles, with protons passing directly or by way of the other molecules. It kept only paths on which the named etchant breaks the named bond, though a water may bind the centre too, and which leave the cluster's other bonds whole. So an attack by another of the molecules, on another bond or on a capping group may be faster. Most of that search ran on a quicker network that we taught to copy the potential, which then refined the lowest. All structures are closed shells, so no path by way of radicals, or of the solid's own electrons and holes, was searched.", "structures_and_vibrations": "B3LYP-D4 in PySCF, in a C-PCM continuum of water with SMD's radii (but at least 2 Å for metals), then converged the lowest candidates, followed each saddle downhill to both its ends by relaxations in short steps, and gave the vibrations, by differences of its forces. Its basis is def2-SVP on H to F, and def2-TZVP on heavier atoms without the main groups' f functions, with diffuse functions on N, chalcogens and halogens. Every structure, vibration and energy here is from DFT or beyond. ", "energies": "Final energies are single points by PySCF, in the def2-TZVPD basis with density fitting, in SMD's continuum of water at 25 °C, with SMD18's radii for Br and I and at least 2 Å for each metal. Elements past Kr have def2's scalar-relativistic core potentials, and there is no other relativity, no spin–orbit coupling and no counterpoise correction. The second continuum is C-PCM, with 1.2 times the van der Waals radii (1.32 Å for H, and at least 2.4 Å for metals) and no surface tensions. The values in a vacuum are on the same structures. There most ions with two or more negative charges don't bind their last electrons, which only the basis holds in. CCSD(T) is a composite estimate of its basis limit in a vacuum, with ωB97M-V's solvation energy added: Hartree–Fock in quadruple zeta, MP2's correlation extrapolated from triple and quadruple zeta (both by PySCF), and Psi4's DLPNO-CCSD(T) less its local MP2 in triple zeta, with its normal cut-offs, but for a tight one on pairs and looser ones on triples. The bases are jun-cc-pV(n+d)Z for H, B to F and Al to Cl, cc-pwCVnZ for the d block, and aug-cc-pwCVnZ less its highest diffuse shell for the heavier p block, with core potentials from Cu on. The d block's outer cores and the heavier p block's d shells are correlated, and other cores are frozen. On 14 small reactions of ours, the local approximation was 0.014 eV (0.6% of their mean size) from canonical CCSD(T) on average, and at most 0.04 eV (3%), and bound every complex a little too weakly.", "charges_and_bond_orders": "Charges, Wiberg's bond orders (both in intrinsic atomic orbitals) and frontier levels are ωB97M-V's in SMD. Atoms are numbered by their lines in that point's own structure, and angles are in degrees.", "free_energies": "A free energy adds to each method's energy the zero-point and thermal terms of a rigid rotor and harmonic oscillator, with Grimme's free-rotor entropy for soft modes, at 1 mol/L. Each state is the lowest arrangement that was found for it, with no symmetry number or entropy of conformers, so values are for one bond. Changes of conformer and of hydrogen bonds, the moves of protons away from an intermediate's centre or within the reactants' and products' complexes, and a metal's uptake of water are all taken to be fast.", "barriers_and_rates": "The barrier is the largest rise in free energy along the path, from the separate reactants, their complex, or any intermediate that is reached before that rise's top. B3LYP-D4, with estimated thermal terms, judges which minima off the path are so reached. But where such a minimum seemed deep enough to raise the barrier, and its way in lay within about 30 kJ/mol of that top, ωB97M-V at 25 °C settles it for all methods. Every method's barrier is along the path that is lowest by ωB97M-V, which needn't be its own lowest. Rates are Eyring's, with no tunnelling or recrossing. The continuum is that of pure water at 25 °C at every temperature, which is a rough stand-in for a hot or concentrated bath, and its own entropy is counted in the energy. Bringing molecules together costs a gas's entropy here, so a barrier from the separate reactants probably grows too fast with temperature, by roughly 15 kJ/mol in 100 K, and these rates give no reliable activation energy."}, "known_errors": "These calculations missed their check against measurements, in every method. On 31 measured rates of molecules in water, ωB97M-V's barriers are 13 kJ/mol (17%) off on average, which is over a hundredfold in rate. It orders 49 of 53 clearly different pairs of molecules' rates rightly, but its differences are about as far off as the measured ones are large. Against 19 etch rates of Si, Ge and their compounds, each taken as one site's barrier, it's 27 kJ/mol (30%) off, and orders only 16 of 21 clear pairs rightly, so it doesn't predict selectivities. Its 22 activation energies are 30 kJ/mol (51%) too low on average. No molecule tested an oxidation, fluoride's attack on Si, or any bond of Si or Ge but Si–O, and nothing tested HfO₂, ZrO₂, a low-k film or any III–V compound but AlN. For Si–O bonds, ωB97M-V's barriers are 13 kJ/mol (19%) too high on average for four methylsiloxanes with H₃O⁺ and OH⁻, but 30 (30%) too low against six etch rates of silica. H₃O⁺ has to stay beside the bond, and one of its own few waters attacks, so its barrier is probably higher than in a bath. Water's own path also runs in such a bath, so a barrier above water's doesn't mean that this etchant slows the step. In our own tests, three new searches in place of the one, with an earlier and less thorough way of following them up, moved 102 barriers by 4 kJ/mol (6%) on average, 13 of them by over 10, and by at most 26. Converging and vibrating the structures again in a triple-zeta basis on every atom moved 21 smaller cases' barriers by 1.2 kJ/mol (1.4%) on average, and by at most 4. The forces leave out the grid's response. Adding it, on a finer grid, moved 34 structures' free energies by 0.3 kJ/mol on average (0.4% of a typical barrier), and by at most 3.", "separate_reactants": {"about": "The zero of every level is the cluster alone at 1 mol/L, and the etchant together with its waters at 1 mol/L, each in the continuum.", "cluster": {"centre": "Si5", "centre's_charge": 1.82, "centre's_neighbours": [{"atoms": "Si5–O8", "group": "O(Si), which leaves", "length_ang": 1.633, "bond_order": 0.73, "charge": -1.01, "hydrogen_bonds_accepted": 0}, {"atoms": "Si5–C2", "group": "C(C)(C)(C)", "length_ang": 1.872, "bond_order": 0.73, "charge": -0.37, "angle_from_the_leaving_atom": 112}, {"atoms": "Si5–O6", "group": "OH", "length_ang": 1.651, "bond_order": 0.75, "charge": -0.91, "hydrogen_bonds_accepted": 0, "angle_from_the_leaving_atom": 103}, {"atoms": "Si5–O7", "group": "OH", "length_ang": 1.649, "bond_order": 0.76, "charge": -0.91, "hydrogen_bonds_accepted": 0, "angle_from_the_leaving_atom": 111}], "highest_filled_eV": -9.953, "lowest_empty_eV": 0.786}, "etchant_with_its_waters": {"molecules": "H₃O⁺ + 3 H₂O", "highest_filled_eV": -12.24, "imaginary_modes_counted_as_real_per_cm": ["30i"]}}, "mechanism": "associative: the centre takes a new group, and the bond breaks afterwards", "lowest_path_found": [{"point": "the reactants' complex", "molecules": "Si₂C₄H₁₄O₃ + H₃O⁺ + 3 H₂O", "energy_without_thermal_terms_by_ωB97M-V_kJ_per_mol": -41.2, "centre": "Si5", "centre's_charge": 1.82, "centre's_neighbours": [{"atoms": "Si5–O8", "group": "O(Si), which leaves", "length_ang": 1.629, "bond_order": 0.74, "charge": -1.01, "hydrogen_bonds_accepted": 0}, {"atoms": "Si5–C2", "group": "C(C)(C)(C)", "length_ang": 1.87, "bond_order": 0.75, "charge": -0.36, "angle_from_the_leaving_atom": 111}, {"atoms": "Si5–O6", "group": "OH", "length_ang": 1.642, "bond_order": 0.76, "charge": -0.89, "hydrogen_bonds_accepted": 1, "angle_from_the_leaving_atom": 106}, {"atoms": "Si5–O7", "group": "OH", "length_ang": 1.668, "bond_order": 0.7, "charge": -0.86, "hydrogen_bonds_accepted": 1, "angle_from_the_leaving_atom": 109}], "imaginary_modes_counted_as_real_per_cm": ["17i"]}, {"point": "saddle 1", "what": "Between the two ends of its descents, Si5–O12 forms, H31 moves from O13 to O11 and H33 moves from O11 to O8.", "unstable_mode_per_cm": "209i", "that_mode_mostly_changes": ["O11–H33", "O8–H33"], "free_energy_at_25_C_kJ_per_mol": {"ωB97M-V": 102.9, "PBE0-D3(BJ)": 105.2, "r²SCAN-D4": 101.3, "LC-ωPBE-D3(BJ)": 105.9, "ωB97M-V in C-PCM": 108.1}, "energy_without_thermal_terms_by_ωB97M-V_kJ_per_mol": 27.8, "centre": "Si5", "centre's_charge": 1.76, "centre's_neighbours": [{"atoms": "Si5–O8", "group": "OH(Si), which leaves", "length_ang": 1.815, "bond_order": 0.47, "charge": -0.86, "hydrogen_bonds_accepted": 0}, {"atoms": "Si5–C2", "group": "C(C)(C)(C)", "length_ang": 1.904, "bond_order": 0.74, "charge": -0.36, "angle_from_the_leaving_atom": 100}, {"atoms": "Si5–O6", "group": "OH", "length_ang": 1.67, "bond_order": 0.72, "charge": -0.86, "hydrogen_bonds_accepted": 1, "angle_from_the_leaving_atom": 90}, {"atoms": "Si5–O7", "group": "OH", "length_ang": 1.653, "bond_order": 0.75, "charge": -0.87, "hydrogen_bonds_accepted": 0, "angle_from_the_leaving_atom": 88}, {"atoms": "Si5–O12", "group": "OH₂", "length_ang": 2.081, "bond_order": 0.32, "charge": -0.7, "hydrogen_bonds_accepted": 0, "angle_from_the_leaving_atom": 167}], "other_changing_bonds": [{"atoms": "O8–H33", "length_ang": 1.126, "bond_order": 0.5}, {"atoms": "O11–H33", "length_ang": 1.311, "bond_order": 0.33}, {"atoms": "O13–H31", "length_ang": 1.644, "bond_order": 0.14}], "other_imaginary_modes_counted_as_real_per_cm": ["22i"]}, {"point": "intermediate 1", "what": "an adduct", "molecules": "Si₂C₄H₁₇O₄⁺ + 3 H₂O", "free_energy_at_25_C_kJ_per_mol": {"ωB97M-V": 96.7, "PBE0-D3(BJ)": 105.1, "r²SCAN-D4": 102.9, "LC-ωPBE-D3(BJ)": 102.9, "ωB97M-V in C-PCM": 91.3}, "energy_without_thermal_terms_by_ωB97M-V_kJ_per_mol": 23.5, "centre": "Si5", "centre's_charge": 1.75, "centre's_neighbours": [{"atoms": "Si5–O8", "group": "OH(Si), which leaves", "length_ang": 1.892, "bond_order": 0.4, "charge": -0.83, "hydrogen_bonds_accepted": 0}, {"atoms": "Si5–C2", "group": "C(C)(C)(C)", "length_ang": 1.902, "bond_order": 0.73, "charge": -0.36, "angle_from_the_leaving_atom": 98}, {"atoms": "Si5–O6", "group": "OH", "length_ang": 1.655, "bond_order": 0.76, "charge": -0.91, "hydrogen_bonds_accepted": 0, "angle_from_the_leaving_atom": 87}, {"atoms": "Si5–O7", "group": "OH", "length_ang": 1.657, "bond_order": 0.74, "charge": -0.89, "hydrogen_bonds_accepted": 0, "angle_from_the_leaving_atom": 84}, {"atoms": "Si5–O12", "group": "OH₂", "length_ang": 1.966, "bond_order": 0.38, "charge": -0.7, "hydrogen_bonds_accepted": 0, "angle_from_the_leaving_atom": 169}]}, {"point": "saddle 2", "what": "Between the two ends of its descents, Si5–O8 breaks.", "unstable_mode_per_cm": "88i", "that_mode_mostly_changes": ["Si5–O8"], "free_energy_at_25_C_kJ_per_mol": {"ωB97M-V": 94.3, "PBE0-D3(BJ)": 101.9, "r²SCAN-D4": 98.8, "LC-ωPBE-D3(BJ)": 100.4, "ωB97M-V in C-PCM": 94.0}, "energy_without_thermal_terms_by_ωB97M-V_kJ_per_mol": 24.5, "note": "By ωB97M-V, with the thermal terms, it lies under a neighbouring minimum, and so is no barrier from that side.", "centre": "Si5", "centre's_charge": 1.77, "centre's_neighbours": [{"atoms": "Si5–O8", "group": "OH(Si), which leaves", "length_ang": 2.223, "bond_order": 0.23, "charge": -0.85, "hydrogen_bonds_accepted": 0}, {"atoms": "Si5–C2", "group": "C(C)(C)(C)", "length_ang": 1.898, "bond_order": 0.75, "charge": -0.36, "angle_from_the_leaving_atom": 89}, {"atoms": "Si5–O6", "group": "OH", "length_ang": 1.655, "bond_order": 0.74, "charge": -0.88, "hydrogen_bonds_accepted": 0, "angle_from_the_leaving_atom": 78}, {"atoms": "Si5–O7", "group": "OH", "length_ang": 1.644, "bond_order": 0.78, "charge": -0.9, "hydrogen_bonds_accepted": 0, "angle_from_the_leaving_atom": 85}, {"atoms": "Si5–O11", "group": "OH₂", "length_ang": 1.797, "bond_order": 0.5, "charge": -0.71, "hydrogen_bonds_accepted": 0, "angle_from_the_leaving_atom": 166}], "other_imaginary_modes_counted_as_real_per_cm": ["39i"]}, {"point": "the products' complex", "molecules": "SiC₄H₁₂O₃ + SiH₄O + H₃O⁺ + 2 H₂O", "energy_without_thermal_terms_by_ωB97M-V_kJ_per_mol": -21.6, "centre": "Si5", "centre's_charge": 1.82, "centre's_neighbours": [{"atoms": "Si5–O8", "group": "OH(Si), which leaves", "length_ang": 3.797, "bond_order": 0, "charge": -0.89, "hydrogen_bonds_accepted": 1}, {"atoms": "Si5–C2", "group": "C(C)(C)(C)", "length_ang": 1.87, "bond_order": 0.75, "charge": -0.37}, {"atoms": "Si5–O6", "group": "OH", "length_ang": 1.637, "bond_order": 0.79, "charge": -0.89, "hydrogen_bonds_accepted": 0}, {"atoms": "Si5–O7", "group": "OH", "length_ang": 1.65, "bond_order": 0.74, "charge": -0.88, "hydrogen_bonds_accepted": 1}, {"atoms": "Si5–O13", "group": "OH", "length_ang": 1.67, "bond_order": 0.69, "charge": -0.86, "hydrogen_bonds_accepted": 1}]}], "barrier": {"range_over_the_methods_kJ_per_mol": 5.2, "that_range_as_percent_of_ωB97M-V's_barrier": 5, "by_ωB97M-V_it_runs": "from the separate reactants to saddle 1", "its_parts_by_ωB97M-V_kJ_per_mol": {"energy_in_a_vacuum": -9.8, "the_continuum": 37.6, "zero_point_energy": 12.9, "thermal_enthalpy": -6.4, "minus_T_times_entropy": 68.6}, "the_same_rise_by_the_structures'_B3LYP-D4_kJ_per_mol": 116.3}, "rates": [{"celsius": 25, "barrier_by_ωB97M-V_kJ_per_mol": 102.9, "log10_of_the_rate_per_second_with_1_mol_per_L_of_etchant": {"ωB97M-V": -5.2, "PBE0-D3(BJ)": -5.6, "r²SCAN-D4": -5.2, "LC-ωPBE-D3(BJ)": -5.8, "ωB97M-V in C-PCM": -6.1}, "log10_of_the_dilute_rate_constant_from_the_separate_reactants_by_ωB97M-V_L_per_mol_s": -5.2}, {"celsius": 80, "barrier_by_ωB97M-V_kJ_per_mol": 114.8, "log10_of_the_rate_per_second_with_1_mol_per_L_of_etchant": {"ωB97M-V": -4.1, "PBE0-D3(BJ)": -4.5, "r²SCAN-D4": -3.9, "LC-ωPBE-D3(BJ)": -4.6, "ωB97M-V in C-PCM": -4.9}}, {"celsius": 160, "barrier_by_ωB97M-V_kJ_per_mol": 132.0, "log10_of_the_rate_per_second_with_1_mol_per_L_of_etchant": {"ωB97M-V": -3.0, "PBE0-D3(BJ)": -3.2, "r²SCAN-D4": -2.8, "LC-ωPBE-D3(BJ)": -3.3, "ωB97M-V in C-PCM": -3.6}}], "net_reaction": {"about": "That bond's reaction with the neutral reagent, between separate molecules in the continuum with no explicit water, each at 1 mol/L but for water, which is pure. Against eight measured equilibria, ωB97M-V's net reactions are 28 kJ/mol (109%) too favourable for the four in which HF replaces a borate's OH, and 6 (47%) off on average for the rest.", "smiles": "CC(C)(C)[Si](O)(O)O[SiH3] + O >> CC(C)(C)[Si](O)(O)O + O[SiH3]", "free_energy_at_25_C_kJ_per_mol": {"ωB97M-V": 6.2, "PBE0-D3(BJ)": 6.8, "r²SCAN-D4": 5.0, "LC-ωPBE-D3(BJ)": 8.9, "CCSD(T)": 7.7, "ωB97M-V in C-PCM": 6.8}, "energy_without_thermal_terms_by_ωB97M-V_kJ_per_mol": 21.6}, "other_saddles_or_held_points": {"about": "These are the structures' own B3LYP-D4 energies, with no thermal terms, above the reactants' complex. None is on the paths above.", "list": [{"between": ["the reactants' complex", "an adduct"], "is_a_saddle": true, "energy_kJ_per_mol": 70.5, "changing_bonds_ang": ["Si–O 2.24"]}, {"between": ["the reactants' complex", "an adduct"], "is_a_saddle": true, "energy_kJ_per_mol": 90.0, "changing_bonds_ang": ["Si–O 2.22"]}, {"between": ["intermediate 1", "an adduct"], "is_a_saddle": true, "energy_kJ_per_mol": 110.6, "changing_bonds_ang": ["O–H 1.25", "O–H 1.17"]}, {"between": ["the reactants' complex", "the products' complex"], "is_a_saddle": true, "energy_kJ_per_mol": 113.2, "changing_bonds_ang": ["Si–O 1.91", "Si–O 1.94", "O–H 1.22", "O–H 1.21"]}, {"between": ["the products' complex", "an adduct"], "is_a_saddle": true, "energy_kJ_per_mol": 116.5, "changing_bonds_ang": ["Si–O 1.85", "O–H 1.76", "O–H 1.29", "O–H 1.14"]}]}, "starts_in_the_search": 8719, "series": ["Si(OH)₂R–OSiH₃, in which what changes is the group R on the centre", "Si(C(CH₃)₃)(OH)₂–OSiH₃ with each etchant"], "structures_ang": {"the separate cluster": ["C -1.239 -0.983 0.776", "C 0.163 -0.342 0.846", "C 0.080 0.992 1.616", "C 1.131 -1.299 1.576", "Si 0.799 -0.011 -0.883", "O 2.287 0.704 -0.912", "O 0.829 -1.455 -1.679", "O -0.128 1.066 -1.688", "Si -1.577 1.550 -2.287", "H -1.968 -0.327 0.274", "H -1.616 -1.169 1.797", "H -1.225 -1.946 0.243", "H 1.065 1.478 1.702", "H -0.608 1.703 1.130", "H -0.294 0.812 2.639", "H 2.148 -0.879 1.646", "H 0.775 -1.478 2.606", "H 1.200 -2.275 1.072", "H 3.021 0.239 -0.483", "H 1.187 -1.486 -2.579", "H -2.329 0.385 -2.813", "H -1.330 2.518 -3.381", "H -2.370 2.203 -1.218"], "the reactants' complex": ["C -1.613 -1.138 -1.734", "C -0.670 0.050 -2.017", "C -1.477 1.216 -2.630", "C 0.435 -0.387 -3.002", "Si 0.121 0.623 -0.422", "O 0.997 -0.515 0.373", "O -1.030 1.114 0.681", "O 1.143 1.861 -0.700", "Si 2.633 2.531 -0.507", "O -1.504 -1.742 3.413", "O -0.622 0.627 3.223", "O 1.898 0.274 2.884", "O -0.141 -2.805 1.276", "H -1.069 -2.003 -1.323", "H -2.094 -1.465 -2.673", "H -2.413 -0.869 -1.026", "H -2.283 1.556 -1.959", "H -1.947 0.890 -3.573", "H -0.835 2.082 -2.858", "H -0.021 -0.719 -3.951", "H 1.027 -1.227 -2.604", "H 1.126 0.438 -3.233", "H 0.576 -1.369 0.648", "H -1.719 1.742 0.412", "H 2.966 2.622 0.936", "H 3.653 1.701 -1.193", "H 2.605 3.886 -1.102", "H -0.868 0.880 2.277", "H -1.032 -2.220 2.687", "H -0.991 -0.337 3.359", "H 0.403 0.541 3.201", "H -1.259 -2.197 4.234", "H 1.782 -0.025 1.952", "H 2.418 1.091 2.829", "H 0.520 -3.478 1.505", "H -0.715 -3.230 0.618"], "saddle 1": ["C -1.418 -0.680 1.601", "C -0.315 -1.076 0.597", "C 0.705 -2.008 1.291", "C -0.958 -1.886 -0.551", "Si 0.517 0.510 -0.051", "O -0.144 1.988 0.357", "O 1.977 0.407 -0.819", "O -0.262 0.626 -1.687", "Si 0.506 0.430 -3.185", "O 3.853 -0.578 1.941", "O -2.637 1.132 -1.877", "O 1.608 0.779 1.700", "O -2.773 2.776 0.169", "H -1.906 -1.587 1.997", "H -2.196 -0.061 1.127", "H -1.020 -0.118 2.462", "H 1.085 -1.595 2.234", "H 0.213 -2.966 1.528", "H 1.566 -2.232 0.641", "H -1.387 -2.814 -0.138", "H -0.220 -2.175 -1.315", "H -1.770 -1.341 -1.050", "H 0.186 2.383 1.177", "H 2.796 0.233 -0.335", "H -0.607 0.497 -4.158", "H 1.165 -0.887 -3.257", "H 1.455 1.534 -3.429", "H 4.631 -0.119 1.585", "H 3.804 -1.410 1.443", "H 2.459 0.260 1.825", "H -2.840 1.777 -1.134", "H -3.184 0.345 -1.716", "H -1.366 0.836 -1.748", "H 1.124 0.712 2.539", "H -1.812 2.597 0.303", "H -2.832 3.714 -0.068"], "intermediate 1": ["C 2.189 0.978 -0.120", "C 0.933 0.512 -0.890", "C 0.279 1.718 -1.599", "C 1.385 -0.484 -1.976", "Si -0.306 -0.226 0.350", "O -1.916 -0.143 -0.025", "O 0.283 -0.939 1.725", "O -0.349 -1.995 -0.317", "Si 0.424 -3.343 0.366", "O -2.879 2.393 0.782", "O -1.736 -2.482 -2.406", "O -0.451 1.475 1.326", "O 0.725 1.019 3.675", "H 2.697 0.133 0.371", "H 2.908 1.434 -0.823", "H 1.955 1.728 0.649", "H 0.999 2.168 -2.306", "H -0.028 2.504 -0.894", "H -0.607 1.414 -2.178", "H 1.907 -1.355 -1.552", "H 2.089 0.020 -2.661", "H 0.543 -0.852 -2.580", "H -2.392 0.692 0.149", "H 0.534 -0.392 2.495", "H -0.248 -3.759 1.612", "H 1.852 -3.045 0.574", "H 0.266 -4.395 -0.664", "H -0.099 1.505 2.252", "H -2.977 3.168 0.206", "H -3.567 2.480 1.461", "H -2.647 -2.160 -2.305", "H -1.388 -2.010 -3.181", "H -1.314 1.962 1.274", "H -0.906 -2.155 -1.166", "H 0.248 1.025 4.521", "H 1.594 1.410 3.858"], "saddle 2": ["C -1.939 -1.098 0.604", "C -0.897 -0.712 -0.464", "C -1.566 0.153 -1.554", "C -0.393 -2.008 -1.138", "Si 0.545 0.226 0.338", "O 0.628 0.186 1.991", "O 1.305 1.368 -0.566", "O -0.857 1.857 0.898", "Si -1.120 2.356 2.478", "O -0.471 3.465 -1.180", "O 1.944 -0.885 0.141", "O 3.118 -1.180 -2.132", "O 2.049 -3.109 1.436", "H -2.764 -1.658 0.130", "H -1.504 -1.744 1.383", "H -2.373 -0.216 1.097", "H -0.848 0.460 -2.330", "H -2.033 1.058 -1.141", "H -2.359 -0.433 -2.049", "H -1.245 -2.522 -1.614", "H 0.352 -1.807 -1.922", "H 0.053 -2.707 -0.415", "H 1.397 -0.237 2.399", "H 0.796 2.148 -0.865", "H -2.050 3.510 2.391", "H -1.759 1.257 3.227", "H 0.128 2.799 3.136", "H -0.261 4.405 -1.064", "H -0.909 2.548 0.188", "H -1.041 3.414 -1.964", "H 1.976 -1.769 0.645", "H 2.395 -0.988 -0.767", "H 3.672 -0.415 -2.359", "H 2.472 -1.245 -2.854", "H 2.398 -2.989 2.334", "H 1.163 -3.489 1.559"], "the products' complex": ["C 0.363 2.043 2.006", "C -0.391 2.329 0.688", "C -1.765 2.958 1.008", "C 0.436 3.302 -0.178", "Si -0.638 0.718 -0.229", "O -1.375 1.020 -1.659", "O 0.760 -0.096 -0.548", "O 0.692 -2.318 -2.081", "Si 0.361 -2.220 -3.705", "O -0.259 -2.418 1.707", "O -0.201 -4.045 -0.208", "O 2.067 -1.190 1.608", "O -1.519 -0.379 0.671", "H 0.504 2.984 2.564", "H 1.360 1.612 1.823", "H -0.194 1.349 2.656", "H -1.622 3.899 1.567", "H -2.387 2.295 1.631", "H -2.330 3.195 0.092", "H -0.076 3.547 -1.122", "H 1.427 2.888 -0.425", "H 0.596 4.246 0.372", "H -1.654 0.290 -2.233", "H 1.312 -0.409 0.209", "H 0.135 -3.608 -4.162", "H 1.500 -1.620 -4.444", "H -0.852 -1.396 -3.940", "H -0.227 -3.136 0.938", "H 2.288 -0.584 2.334", "H -0.826 -1.656 1.358", "H 0.752 -1.480 -1.551", "H 0.439 -4.763 -0.080", "H 0.669 -2.033 1.778", "H 2.867 -1.718 1.451", "H 0.151 -3.495 -0.957", "H -2.366 -0.112 1.063"]}, "run_times": ["search by a learned potential (OrbMol-v2) plus a model of solvation (36 atoms): 930 s on 32 vCPUs (Intel Xeon).", "convergence of saddles, with the descents to their ends, by B3LYP-D4 in C-PCM water, in PySCF, 9 runs (36 atoms): 618 to 2,787 s each on 16 vCPUs (AMD EPYC, Intel Xeon).", "relaxation of the lowest candidates by B3LYP-D4 in C-PCM water, in PySCF, 3 runs (36 atoms): 688 to 907 s each on 16 vCPUs (AMD EPYC, Intel Xeon).", "vibrations by B3LYP-D4 in C-PCM water, in PySCF, 5 runs (36 atoms): 778 to 1,468 s each on 32 vCPUs (AMD EPYC).", "def2-TZVPD single points in PySCF, in four functionals in SMD water, and in ωB97M-V also in C-PCM and a vacuum, 11 runs (36 atoms): 739 to 1,348 s each on 8 vCPUs (AMD EPYC, Intel Xeon).", "search by a learned potential (OrbMol-v2) plus a model of solvation, 3 runs (13 to 23 atoms): 35 to 444 s each on 16 vCPUs (AMD EPYC).", "relaxation of the lowest candidates by B3LYP-D4 in C-PCM water, in PySCF (23 atoms): 239 s on 8 vCPUs (AMD EPYC).", "vibrations by B3LYP-D4 in C-PCM water, in PySCF, 2 runs (20 to 23 atoms): 200 to 522 s each on 16 vCPUs (AMD EPYC).", "relaxation of the lowest candidates by B3LYP-D4 in C-PCM water, in PySCF, 4 runs (3 to 20 atoms): 17 to 173 s each on 4 vCPUs (AMD EPYC).", "vibrations by B3LYP-D4 in C-PCM water, in PySCF, 3 runs (3 to 13 atoms): 7 to 149 s each on 4 vCPUs (AMD EPYC, Intel Xeon).", "search by a learned potential (OrbMol-v2) plus a model of solvation, 2 runs (3 to 6 atoms): 10 to 18 s each on 4 vCPUs (AMD EPYC).", "def2-TZVPD single points in PySCF, in four functionals in SMD water, and in ωB97M-V also in C-PCM and a vacuum, 5 runs (3 to 23 atoms): 18 to 569 s each on 4 vCPUs (AMD EPYC, Intel Xeon)."]}